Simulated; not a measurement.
{"formula": "Y2MgGeC", "space_group": "P4/mmm", "property": "electric field gradients and quadrupole couplings", "method": {"name": "r²SCAN", "program": "dft", "known_error": "In our tests on 74 crystals, 83 quadrupole couplings of various elements lay typically 10% from the measured ones, and within 25% four times in five, though small ones can be far off."}, "notes": ["The gradients are for atoms at rest. Vzz is the tensor's principal value of largest size. A coupling is the size of eQVzz/h, for the isotope's tabulated quadrupole moment Q (Stone, IAEA, INDC(NDS)-0833, 2021)."], "caution": "Some of these results are doubtful; see the notes after them.", "values": {"sites": {"Y": {"Vzz_1e21_V_per_m2": -23.8, "asymmetry": 0.04}, "Mg": {"Vzz_1e21_V_per_m2": -5.52, "asymmetry": 0.0, "Vzz_axis": "along c (towards a neighbouring C)", "isotope": "25Mg", "quadrupole_coupling_size_MHz": 26.5, "highest_NQR_line_MHz": 7.96}, "Ge": {"Vzz_1e21_V_per_m2": -3.39, "asymmetry": 0.0, "isotope": "73Ge", "quadrupole_coupling_size_MHz": 16.1, "highest_NQR_line_MHz": 2.68}, "C": {"Vzz_1e21_V_per_m2": 1.61, "asymmetry": 0.0}}}, "structure": {"cell": {"a": 4.864, "c": 4.275}, "sites": [["Y", "2e", 0, 0.5, 0.5], ["Mg", "1a", 0, 0, 0], ["Ge", "1c", 0.5, 0.5, 0], ["C", "1b", 0, 0, 0.5]], "relaxed_in": "r²SCAN", "starting_structure": "a calculated one from the Alexandria database"}, "ground_state": {"method": "r²SCAN", "program": "dft", "energy_above_hull_meV_per_atom": 55, "magnetic_order": "none"}, "notes_on_the_results": {"notes": ["At Y, Ge and C, a coarser mesh of k-points may change the gradient by up to a quarter, or by 0.04 × 10²¹ V/m² where it is small."]}, "run_times": {"this_property": ["r²SCAN single point with electric field gradients, 2 runs (5 atoms): 14 s (1,800 k-points) and 24 s (3,744 k-points) on 4 vCPUs (Intel Xeon)."]}}